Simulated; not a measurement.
{"formula": "HfSe3", "space_group": "P2_1/m", "property": "point defect", "of": {"defect": "F on Se's site", "site": ["Se", "2e", 0.7372, 0.25, 0.4469]}, "method": {"name": "DD-RSH-CAM supercell at one k-point, with the atoms held where r²SCAN+rVV10 left them after a search in PBEsol, and corrected for its size", "program": "VASP 6.6.1, with our DFT code for the band gap and the permittivities, and pydefect 0.10.1 for the correction", "known_error": "Seventeen donors' levels were 0.19 eV from measured ones on average, but the six deeper than 0.1 eV were 0.4 off and the worst 1.7."}, "notes": ["Charges from +1 to −3 were calculated, in a supercell of 48 atoms whose images lie 10.3 Å apart. There, at one mean-value k-point, away from Γ, VASP relaxed 18 defect structures with PBEsol, and then, with r²SCAN+rVV10, the best at each charge that the defect held. A relaxation stops, often at its first step in the second functional, once it is predicted to gain under 4 meV more in the first or 8 meV in the second, and that gain is counted. One that runs out of steps may have up to 50 meV left. The size correction (after Kumagai and Oba) uses a static permittivity of 6.7 to 16.5 by axis. Of three sites it is on the one that is lowest at a charge of +1, by 0.54 and 0.54 eV in PBEsol. Its other charges were started only there, and on another site its levels may differ.", "A DX centre isn't ruled out, since the search has missed that deep state of charge −1 in other such donors. Only the nearest neighbours are listed, so longer bonds may be left out.", "A shallow level's depth isn't the hybrid's own, since the model takes its mass and permittivity from the study in r²SCAN.", "The remaining notes are on the crystal's structure and ground state.", "With spin–orbit coupling a gap in r²SCAN+rVV10 is usually too narrow, so it needn't be nearer the real one than the gap without."], "caution": "The crystal's structure or ground state is in some doubt; see the notes after the results.", "structure": {"cell": {"a": 5.404, "b": 3.726, "c": 9.464, "beta": 97.66}, "sites": [["Hf", "2e", 0.214, 0.25, 0.3435], ["Se", "2e", 0.047, 0.25, 0.8259], ["Se", "2e", 0.6117, 0.25, 0.8307], ["Se", "2e", 0.7372, 0.25, 0.4469]], "relaxed_in": "r²SCAN+rVV10", "starting_structure": "a calculated one from the Materials Project"}, "values": {"host_band_gap_eV": 1.02, "stable_charges": [1, 0], "transition_levels": [{"charges": "+1/0", "above_valence_band_eV": 0.98, "below_conduction_band_eV": 0.04, "kind": "shallow donor"}]}, "ground_state": {"method": "r²SCAN+rVV10", "program": "our DFT code", "energy_above_hull_meV_per_atom": 0, "magnetic_order": "none"}, "notes_on_the_results": {"notes": ["VASP then ran DD-RSH-CAM on three of the defect's structures and on the perfect cell, with the atoms held. Those are the states that were stable in r²SCAN or might become so, and the hybrid hasn't tested any other charge. The valence-band top is the perfect cell's highest level, moved by r²SCAN's step from its k-point to the true top, and the gap of 1.0 eV is DD-RSH-CAM's by our DFT code. These values leave out spin–orbit coupling, which narrows the ground state's gap by 0.11 eV. DD-RSH-CAM's share of exact exchange falls from 100% at short range to 11% at long range, which is the inverse of the crystal's electronic permittivity, and is half way between at 0.4 Å. Where a band edge is made of d levels whose shell isn't full, DD-RSH-CAM's gap can be far too wide: by 1 to 3 eV in the monoxides from MnO to NiO (Liu et al., 2020, J. Phys.: Condens. Matter 32, 015502). In our tests it is 0.7 eV too wide in TiO₂, whose shell is empty, and in LiCoO₂, whose cobalt has no moment, it is 6.5 eV where HSE06 gives 4.2.", "As the Fermi level rises through the gap, the defect's charge goes from +1 to 0. (+1/0) is shallow: no deeper state of its electron was found, and a hydrogen-like model with a calculated band mass of 0.42 free-electron masses binds it by roughly 0.041 eV. No negative state was found to be stable in the gap (though the crossing (+1/−1) lies only 0.38 eV inside the conduction band).", "Counting from the valence-band top, the study from r²SCAN+rVV10's energies, in HSE06's gap of 0.9 eV, has (+1/0) shallow, about 0.041 eV from the conduction-band bottom by a hydrogen-like model.", "At a charge of +1, it has 2 Hf at 2.18 Å, where Se had 4 Hf at 2.71 to 2.88 Å, and lies 0.7 Å off the site.", "The remaining notes are on the crystal's structure and ground state.", "At its size, the gap in r²SCAN+rVV10 is typically 20 to 40% too narrow, by our tests, and can be under half the real one."]}, "run_times": {"this_property": ["Our DFT code, r²SCAN DFPT permittivity and Born charges with their ground state (8 atoms, 126 k-points, 840-point k-mesh for the density and further k-points of its own for the field's response): 10 min on 16 vCPUs (Intel Xeon).", "Our DFT code, RPA@r²SCAN dielectric matrix at one q-point with its ground state (8 atoms, 4 k-points, 788 empty bands, 150 eV screening cutoff): 22 s on 16 vCPUs (Intel Xeon).", "Our DFT code, DD-RSH-CAM single point (8 atoms, 80 k-points): 66 s on 16 vCPUs (AMD EPYC).", "Our DFT code, DD-RSH-CAM's screened stand-in single point with band energies (8 atoms, 80 k-points, bands at 4 k-points): 1.9 min on 16 vCPUs (AMD EPYC).", "Our DFT code, r²SCAN single point, 2 runs (8 atoms): 7 s (48 k-points) and 14 s (210 k-points) on 4 vCPUs (AMD EPYC).", "Our DFT code, r²SCAN single point with band energies (8 atoms, 126 k-points, bands at 191 k-points): 7 s on 16 vCPUs (AMD EPYC).", "Our DFT code, r²SCAN single point with band energies, 3 runs (8 atoms): from 10 s (126 k-points, bands at 19 k-points) to 12 s (126 k-points, bands at 24 k-points) on 4 vCPUs (AMD EPYC), summing to 33 s.", "Our DFT code, HSE06 single point with band energies (8 atoms, 80 k-points, bands at 4 k-points): 2.0 min on 16 vCPUs (Intel Xeon).", "Our DFT code, r²SCAN DFPT Γ-point phonons, permittivity and Born charges with their ground state (8 atoms, 126 k-points, 840-point k-mesh for the density and further k-points of its own for the field's response): 11 min on 16 vCPUs (AMD EPYC).", "pydefect, finite-size charge corrections, 21 runs: 2 to 4 s each on 4 vCPUs, summing to 45 s.", "Its runs, timed or not, include those on the perfect crystal, and the semilocal search for the defect's structures."]}}